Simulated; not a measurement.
{"formula": "EuSe", "space_group": "Fm-3m", "property": "the elastic constants, and the bulk, shear and Young's moduli", "method": {"name": "small strains, starting from the crystal as relaxed in AM05", "program": "VASP 6.6.1", "run_in": "AM05", "as_run": ["VASP strained the relaxed crystal, in AM05."], "in_general": "The cell is strained slightly along each independent direction, its atoms are relaxed, and the elastic constants are read from the stresses, in the ground state's own method and magnetic order. The moduli are Hill's means for a dense polycrystal at 0 K. They say how a perfect crystal gives at first, and nothing of when it yields or breaks. Our DFT code, VASP or ABINIT gives the forces and stresses, and our own scripts fit the constants to them. Outside our DFT code they also relax the atoms, and they correct VASP's stress for its cutoff.", "caveats": ["The ground state's runs didn't search the filling of the open d or f shell, so a state of lower energy, perhaps with a gap, may have been missed."]}, "notes": ["VASP strained the relaxed crystal, in AM05."], "structure": {"cell": {"a": 5.986}, "sites": [["Eu", "4a", 0, 0, 0], ["Se", "4b", 0.5, 0.5, 0.5]], "relaxed_in": "AM05", "starting_structure": "a measured one from the Crystallography Open Database"}, "values": {"bulk_modulus_in_GPa": 49, "shear_modulus_in_GPa": 35, "Young's_modulus_in_GPa": 85}, "notes_on_the_results": {"notes": ["Elastic constants in GPa (atoms relaxed under strains of about 2%): C₁₁ = 132, C₁₂ = 7.2, C₄₄ = 23.6.", "A polycrystal, by Hill's mean: bulk modulus 48.7 GPa, shear modulus 35.3 GPa, Young's modulus 85.2 GPa, Poisson's ratio 0.21."]}, "run_times": {"this_calculation": ["The learned potential PET-OMat, finite-difference Hessian to precondition DFT's relaxation, 3 runs (2 atoms): 1 s each on 4 vCPUs (AMD EPYC), summing to 3 s.", "VASP, AM05 relaxation in a fixed cell for the elastic constants, 3 runs (2 atoms, 19×19×19 k-mesh, spin-polarised, 1 step): 44 s to 4.3 min each on 16 vCPUs, summing to 9.3 min.", "Together these used 2.5 vCPU-hours."]}}